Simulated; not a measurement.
{"formula": "PbCo(PO4)2", "space_group": "C2/m", "property": "effective masses", "method": {"name": "r²SCAN+U without spin–orbit coupling or phonons, as the bare bands' conductivity masses, averaged over each edge's carriers at 300 K", "program": "The DFT code and BoltzTraP2 26.3.1"}, "notes": ["A carrier's mass is the harmonic mean over directions.", "The distance to the next band is the least at one k-point, among the states within 0.1 eV of the edge.", "The masses are averaged over magnetic domains.", "Spin–orbit coupling on its heavy atoms can change the masses markedly.", "The moments are held in their order, which a real crystal may have lost at 300 K. Another order, even of nearly the same energy, can halve or double a heavy mass.", "Values are capped at 50 mₑ. A heavier mass is only rough, and the interpolation's noise can make it far too light.", "These masses can depend strongly on the U, and with the same U two codes differed by a quarter in one of our tests. Real carriers in such a crystal may hop as small polarons, which are left out.", "The remaining notes are on the crystal's structure and ground state.", "In our tests on oxides, the gap in r²SCAN with a U missed measured ones by 0.5 eV on average, and was about as often too wide as too narrow.", "r²SCAN+U can choose the wrong magnetic order, or give one to a crystal that really has none."], "caution": "Some of these results are doubtful; see the notes after them.", "structure": {"cell": {"a": 8.004, "b": 5.332, "c": 6.721, "beta": 91.31}, "sites": [["Pb", "2a", 0, 0, 0], ["Co", "2c", 0, 0, 0.5], ["P", "4i", 0.3504, 0, 0.747], ["O", "4i", 0.2409, 0, 0.5647], ["O", "4i", 0.2621, 0, 0.9489], ["O", "8j", 0.0344, 0.2612, 0.2519]], "relaxed_in": "r²SCAN+U (U = 2.3 eV on Co)", "starting_structure": "a calculated one from the Open Quantum Materials Database"}, "values": {"electron_mass_mₑ": 0.72, "electron_masses_by_direction_mₑ": {"along b": 0.56, "at 17° from [101]": 0.78, "at 7° from [10−1]": 0.91}, "electron_density_of_states_mass_mₑ": 0.7, "effective_density_of_conduction_states_at_300_K_per_cm3": 1.5e+19, "distance_to_the_next_conduction_band_of_its_spin_eV": 0.83, "hole_mass_mₑ": 32, "hole_masses_by_direction_mₑ": {"at 12° from the normal to the bc plane": 18, "along b": 38, "at 12° from c": "over 50"}, "hole_density_of_states_mass_mₑ": 16, "effective_density_of_valence_states_at_300_K_per_cm3": 1.5e+21, "distance_to_the_next_valence_band_of_its_spin_eV": 0.14}, "ground_state": {"method": "r²SCAN+U", "program": "dft", "energy_above_hull_meV_per_atom": 40, "magnetic_order": "antiferromagnetic"}, "notes_on_the_results": {"notes": ["Holes: 18.5 mₑ at 12° from the normal to the bc plane, 38.3 along b and 66 at 12° from c, with a harmonic mean of 31.5. Their density-of-states mass, with all bands and valleys, is 15.6 mₑ. At the edge's own wavevector, the next band of its spin lies 0.42 eV lower. Among the states within 0.1 eV of the edge, that vertical distance falls to about 0.14 eV.", "The magnetic cell is twice as large as the crystal's primitive cell. That folds the bands, so the next band can be the same one, brought from another wavevector.", "The remaining notes are on the crystal's structure and ground state.", "Its competing phases had fewer starts in their searches, so one with Co may have a lower state too, which would raise the energy above the hull."], "on_the_method": {"known_error": "We have no test on magnets or on bands as narrow as its holes', whose masses depend strongly on the functional and the U, and whose real carriers often hop as small polarons."}}, "run_times": {"this_property": ["r²SCAN+U single point with band energies, 6 runs (24 atoms, 144 k-points, spin-polarised): from 30 s (bands at 1 k-point) to 2.8 min (bands at 313 k-points) on 16 vCPUs (Intel Xeon), summing to 9.6 min.", "BoltzTraP2, band interpolation and Boltzmann transport (24 atoms, 10 bands, 545 irreducible k-points): 14 s on 4 vCPUs (Intel Xeon).", "Together these used 2.6 vCPU-hours."]}}